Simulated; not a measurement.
{"conductor": "Cu (fcc)", "boundary": "Σ9 (114)[1-10] symmetric tilt boundary", "disorientation_deg": 38.9, "guest": "S", "series": ["The resistance that guests add to the Σ9 (114)[1-10] symmetric tilt boundary of Cu (fcc)", "The resistance that S adds to conductors' grain boundaries"], "method": "Landauer transmission at zero bias between two semi-infinite perfect crystals, from plane-wave PAW DFT in our DFT code, in r²SCAN, PBEsol and LAK (the meta-GGA of Lebeda, Aschebrock and Kümmel), all on one structure. The junction's potential comes from a slab of 128 atoms, with about 15 Å or more of each crystal, k-points that span 38 Å or more, a Gaussian smearing of 0.1 eV and no search for lower electronic states. Each crystal's potential comes from a bulk run of its own. The plane waves fade out smoothly around 450 eV in r²SCAN, 360 eV in PBEsol and 570 eV in LAK. The conductance per area, G, is averaged over the electrons' energies at 300 K, with the atoms at rest, and is summed over 634 inequivalent k-points in r²SCAN, which the program refined. With G₁ and G₂ the perfect crystals' ballistic conductances, the specific resistance is 1/G − (1/G₁ + 1/G₂)/2, a formula that takes the arriving electrons' directions to be randomised. 1 fΩ m² is 10⁻¹⁵ Ω m². Those sizes and methods are of the cell with 3.69 guests per nm². The clean boundary has the same cutoffs, in its own repeat.", "structure_found_by": "The clean boundary is flat, ordered and at 0 K. 12,279 trials on interatomic potentials, ranked by the learned potential PET-MAD, proposed its forms. r²SCAN relaxed the best in a periodic bicrystal, whose boundaries are about 11 Å apart, and this is the lowest that ended soundly, or the simplest that ties with it. It was then set between two perfect crystals at r²SCAN's lattice, which were held at the offset of that bicrystal's grains, and r²SCAN relaxed the 24 Å between them again, in a slab with about 7 Å or more of each. At 0.92 guests per nm², a learned potential proposed the guest's sites, r²SCAN relaxed 8 of them, and the lowest sound one was taken. Each denser cell starts from that site in a smaller repeat, with no new search, so it needn't be the lowest form at its coverage, and whether it would form wasn't calculated. Every cell was relaxed as a bicrystal with guests at one of its two boundaries, whose grains could part and slide, and then between perfect crystals as the clean one was. The guests are an ordered array, and not a random one. The dilute guest had no moment over 0.1 μB, so no cell has spin.", "tests": "On 15 ordered grain boundaries in 11 conductors, 25 Å of each crystal in the slab changed the resistance by at most 0.5%. Relaxing a region about 10 Å thicker around each of those boundaries changed its resistance by at most 2%. As a second code, SIESTA with TBtrans repeated 200 of our smaller ordered boundaries in PBEsol, on the same structures and by the same formula. Of those, 95 had a guest, and 183 were drawn at random. It gave no result on 2 more. Our DFT code's whole resistance differed from SIESTA's by a median 1.3%, and by at most 20%. In seven null tests, in which the guest was the host's own atom in a shaken supercell, the resistance came within 1.5% of the clean boundary's, and our margin for a real change is twice that. Without the refined run, what the guests add in the main method moved by a median 0.2% of the clean boundary's resistance, and by at most 3%, in 51 cells of 19 cases. A null test at copper's coherent twin was then 3.6% off, so without that run the margin is 7% at a boundary that reflects under a tenth.", "lab_check": "We found no usable measurement of what a known amount of an impurity adds to a boundary's resistance. On elemental metals' clean boundaries this method missed its lab check, as in earlier studies, since real polycrystals resisted up to several times as much.", "doubts": ["Some of these results are doubtful; see the notes after them."], "the_dilute_site": {"about": "In r²SCAN, PBEsol and RPBE, on r²SCAN's structures, scaled to each method's lattice, at a fixed length and at 0 K. A negative energy favours the boundary over the guest's lowest site in the bulk. In 20 tests, twice the area moved such an energy by about 0.04 eV on average (3 to 6% of the mean size), and by 0.2 eV at most. The lab check above isn't of these energies.", "sort": "in place of Cu", "distance_from_the_boundary's_plane_A": 0.58, "segregation_energy_eV": {"r²SCAN": -0.51, "PBEsol": -0.49, "RPBE": -0.41}}, "by_coverage": [{"guests_per_nm2": 0.92, "guests'_spacing_along_their_rows_and_between_those_A": [10.1, 10.7], "doubts": ["Some of these results are doubtful; see the notes after them."], "results": {"r²SCAN": {"specific_resistance_fOhm_m2": 0.232, "conductance_per_fOhm_m2": 0.8962, "perfect_crystal's_ballistic_conductance_per_fOhm_m2": 1.13, "percent_of_channels_reflected": 20.8, "program's_estimate_of_the_k_sum's_error_in_the_conductance_percent": 0.3}, "PBEsol": {"specific_resistance_fOhm_m2": 0.228, "conductance_per_fOhm_m2": 0.9017, "perfect_crystal's_ballistic_conductance_per_fOhm_m2": 1.14, "percent_of_channels_reflected": 20.6, "program's_estimate_of_the_k_sum's_error_in_the_conductance_percent": 0.4}, "LAK": {"specific_resistance_fOhm_m2": 0.239, "conductance_per_fOhm_m2": 0.889, "perfect_crystal's_ballistic_conductance_per_fOhm_m2": 1.13, "percent_of_channels_reflected": 21.3, "program's_estimate_of_the_k_sum's_error_in_the_conductance_percent": 0.3}}, "clean_boundary's_specific_resistance_fOhm_m2": {"r²SCAN": 0.118, "PBEsol": 0.118, "LAK": 0.122}, "added_resistance_fOhm_m2": {"r²SCAN": 0.115, "PBEsol": 0.111, "LAK": 0.117}, "added_as_percent_of_the_clean": {"r²SCAN": 97, "PBEsol": 94, "LAK": 96}, "agreement": "All 3 methods with a value have it raise the resistance, by 94% to 97%.", "in_r²SCAN": {"guest's_neighbours_within_1.25_times_its_shortest_bonds_A": {"Cu": [2.38, 2.38, 2.44, 2.44, 2.45, 2.46, 2.58, 2.59, 2.62, 2.62, 2.87]}, "widening_over_the_clean_boundary_A": 0.03, "grains'_slide_from_the_start_A": 0.02, "largest_change_in_a_distance_under_3.5_A_from_the_start_A": 0.03, "guest's_Bader_charge_e": -0.76}, "notes_on_the_results": {"doubts": ["In r²SCAN and PBEsol and LAK this cell or the clean one lacks the second, refined self-consistent run, so their difference is less sure."]}}, {"guests_per_nm2": 3.69, "guests'_spacing_along_their_rows_and_between_those_A": [2.5, 10.7], "doubts": ["Some of these results are doubtful; see the notes after them."], "results": {"r²SCAN": {"specific_resistance_fOhm_m2": 0.46, "conductance_per_fOhm_m2": 0.7444, "perfect_crystal's_ballistic_conductance_per_fOhm_m2": 1.13, "percent_of_channels_reflected": 34.2, "program's_estimate_of_the_k_sum's_error_in_the_conductance_percent": 0.3}, "PBEsol": {"specific_resistance_fOhm_m2": 0.443, "conductance_per_fOhm_m2": 0.7555, "perfect_crystal's_ballistic_conductance_per_fOhm_m2": 1.14, "percent_of_channels_reflected": 33.5, "program's_estimate_of_the_k_sum's_error_in_the_conductance_percent": 0.3}, "LAK": {"specific_resistance_fOhm_m2": 0.483, "conductance_per_fOhm_m2": 0.7311, "perfect_crystal's_ballistic_conductance_per_fOhm_m2": 1.13, "percent_of_channels_reflected": 35.3, "program's_estimate_of_the_k_sum's_error_in_the_conductance_percent": 0.3}}, "clean_boundary's_specific_resistance_fOhm_m2": {"r²SCAN": 0.118, "PBEsol": 0.118, "LAK": 0.122}, "added_resistance_fOhm_m2": {"r²SCAN": 0.342, "PBEsol": 0.325, "LAK": 0.36}, "added_as_percent_of_the_clean": {"r²SCAN": 290, "PBEsol": 276, "LAK": 295}, "agreement": "All 3 methods with a value have it raise the resistance, by 276% to 295%.", "in_r²SCAN": {"guest's_neighbours_within_1.25_times_its_shortest_bonds_A": {"Cu": [2.4, 2.41, 2.43, 2.44, 2.47, 2.47, 2.72, 2.72], "S": [2.53, 2.53]}, "widening_over_the_clean_boundary_A": 0.14, "grains'_slide_from_the_start_A": 0.14, "largest_change_in_a_distance_under_3.5_A_from_the_start_A": 0.15, "guest's_Bader_charge_e": -0.59}, "notes_on_the_results": {"doubts": ["In r²SCAN and PBEsol and LAK this cell or the clean one lacks the second, refined self-consistent run, so their difference is less sure."]}}], "the_boundary": {"about": "In r²SCAN, for the clean boundary in the periodic bicrystal. A bond joins atoms within 3.05 Å. An atom is disturbed if its neighbours lie, as a root mean square, over a tenth of the shortest bond from their places in either grain. The grains are distorted even in their middles, so the bicrystal's two boundaries interact. ", "lattice_constants_A": [3.576, 3.576, 3.576], "energy_J_m2": 0.664, "excess_volume_A3_per_A2": 0.12, "repeat's_area_A2": 27.1, "the_boundary's_plane_is": "a glide plane", "disturbed_atoms_per_nm2": 51.6, "net_bonds_missing_per_nm2": 7.4, "shortest_distances_A": {"bicrystal": {"Cu–Cu": 2.41}, "bulk": {"Cu–Cu": 2.53}}}, "structure_at_3.69_guests_per_nm2": {"guest's_place_among_the_atoms_between_counted_from_0": 26, "repeat_in_the_plane_A": [[2.5284, 0.0, 0.0], [0.0, 10.727, 0.0]], "lower_crystal": {"fills_the_heights_below_A": -0.363, "vectors_A": [[-2.5284, 0.0, 0.0], [0.0, -10.727, 0.0], [1.2642, -4.1716, 0.4214]], "atoms_A": [["Cu", 1.898, 8.058, 5.747]]}, "atoms_between_A": [["Cu", 1.898, 2.108, -0.15], ["Cu", 0.634, 8.655, 0.262], ["Cu", 1.898, 4.492, 0.701], ["Cu", 0.634, 0.32, 1.097], ["Cu", 1.898, 6.871, 1.527], ["Cu", 0.634, 2.715, 1.96], ["Cu", 1.898, 9.256, 2.351], ["Cu", 0.634, 5.102, 2.818], ["Cu", 1.898, 0.919, 3.187], ["Cu", 0.634, 7.48, 3.632], ["Cu", 1.898, 3.325, 4.074], ["Cu", 0.634, 9.849, 4.442], ["Cu", 1.898, 5.726, 4.941], ["Cu", 0.634, 1.518, 5.266], ["Cu", 1.898, 8.065, 5.752], ["Cu", 0.634, 3.967, 6.17], ["Cu", 1.898, 10.435, 6.519], ["Cu", 0.634, 6.326, 7.125], ["Cu", 1.898, 2.154, 7.309], ["Cu", 0.634, 8.636, 7.87], ["Cu", 1.898, 4.552, 8.316], ["Cu", 0.634, 0.356, 8.528], ["Cu", 0.634, 2.696, 9.377], ["Cu", 1.898, 6.878, 9.453], ["Cu", 1.898, 9.378, 9.852], ["Cu", 0.634, 4.835, 10.493], ["S", 0.637, 0.828, 10.887], ["Cu", 0.635, 8.09, 11.47], ["Cu", 1.899, 2.819, 11.629], ["Cu", 1.899, 6.111, 12.141], ["Cu", 1.899, 10.3, 12.547], ["Cu", 0.635, 4.197, 13.178], ["Cu", 1.899, 8.12, 13.63], ["Cu", 0.635, 1.673, 13.79], ["Cu", 1.899, 5.85, 14.551], ["Cu", 0.635, 10.026, 14.726], ["Cu", 1.899, 3.417, 15.199], ["Cu", 0.635, 7.647, 15.73], ["Cu", 1.899, 1.075, 15.979], ["Cu", 0.635, 5.195, 16.566], ["Cu", 1.899, 9.447, 16.885], ["Cu", 0.635, 2.831, 17.322], ["Cu", 1.899, 7.013, 17.784], ["Cu", 0.635, 0.482, 18.136], ["Cu", 1.899, 4.614, 18.635], ["Cu", 0.635, 8.817, 18.993], ["Cu", 1.899, 2.243, 19.44], ["Cu", 0.635, 6.417, 19.873], ["Cu", 1.899, 10.593, 20.257], ["Cu", 0.635, 4.025, 20.72], ["Cu", 1.899, 8.21, 21.11], ["Cu", 0.635, 1.642, 21.541], ["Cu", 1.9, 5.82, 21.966], ["Cu", 0.635, 9.99, 22.37], ["Cu", 1.9, 3.429, 22.809], ["Cu", 0.635, 7.607, 23.221]], "upper_crystal": {"fills_the_heights_above_A": 23.432, "vectors_A": [[2.5284, 0.0, 0.0], [0.0, 10.727, 0.0], [-1.2642, 4.1716, 0.4214]], "atoms_A": [["Cu", 0.635, 2.833, 17.321]]}}, "notes_on_the_results": {"doubts": ["Few or none of the search's random starts led straight to this form, so a lower one may well exist."]}, "run_times": ["r²SCAN relaxation between two leads, in our DFT code (90 atoms): 10 s on one H200.", "r²SCAN relaxation of a bicrystal and its third vector, in our DFT code, 2 runs (216 atoms): 149 to 177 s each on 32 vCPUs (AMD EPYC, Intel Xeon).", "r²SCAN relaxation between two leads, in our DFT code, 2 runs (90 to 360 atoms): 15 to 47 s each on one H100.", "r²SCAN transmission in our DFT code, 3 runs (128 to 512 atoms): 85 to 787 s each on one H100.", "PBEsol transmission in our DFT code, 3 runs (128 to 512 atoms): 89 to 709 s each on one H100.", "LAK transmission in our DFT code, 3 runs (128 to 512 atoms): 95 to 2,479 s each on one H100.", "r²SCAN relaxation of a bicrystal and its third vector, in our DFT code, 2 runs (54 atoms): 28 to 34 s each on 16 vCPUs (AMD EPYC, AMD EPYC 9R45)."]}